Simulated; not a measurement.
{"formula": "Ti4InSnN2", "space_group": "P-6m2", "property": "optical response and colour of a metal", "method": {"name": "r²SCAN", "program": "dft", "known_error": "In our tests on 21 metals, its reflectance near 633 nm missed the measured one by 4 percentage points in the median, but by 19 to 28 in copper, TiN and AuAl₂, and in an earlier test by 38 in VN."}, "notes": ["The spectrum is that of independent particles, without local fields or spin–orbit coupling. The free electrons' damping isn't calculated, but taken as 0.1 eV. The transitions between bands are smeared by 0.1 eV, and their lifetimes, which would smooth peaks and dips, are left out.", "A reflectance is a flat surface's at normal incidence, and the colour is that of its mirror reflection in daylight. They and ε are means over polarisations. The film is free-standing and has that mean ε, and the sunlight is AM1.5G. The sphere is far smaller than the wavelength, and a value for a range is a mean over photon energy.", "The lowest plasmon is taken as the first energy at which ε₁ rises through zero with an ε₂ under 2, or under 5 if that zero is sharp. The strongest peak of energy loss can lie far higher. Over 8 eV ε₁ often grazes zero, so the plasmon can be many eV wide, and another zero could have counted. Its energy hasn't been tested against measurement."], "structure": {"cell": {"a": 3.085, "c": 13.88}, "sites": [["Ti", "2g", 0, 0, 0.3335], ["Ti", "2h", "1/3", "2/3", 0.1722], ["In", "1a", 0, 0, 0], ["Sn", "1d", "1/3", "2/3", 0.5], ["N", "2i", "2/3", "1/3", 0.251]], "relaxed_in": "r²SCAN", "starting_structure": "a calculated one from the Open Quantum Materials Database"}, "values": {"unscreened_plasma_energy_of_free_electrons_eV": 3.71, "least_unscreened_plasma_energy_over_polarisations_eV": 2.28, "polarisation_of_plasmon_and_onset": "across c", "lowest_plasmon_eV": 14.61, "interband_onset_eV": null, "reflectance_percent": {"450 nm": 49, "550 nm": 54, "633 nm": 55, "650 nm": 55}, "permittivity_at_633_nm": {"ε1": 2.0, "ε2": 24}, "interband_ε2": {"0.5 eV": 76, "0.75 eV": 42, "1 eV": 30, "1.25 eV": 22, "1.5 eV": 19, "2 eV": 23, "3 eV": 12, "5 eV": 12}, "colour_CIELAB": {"L*": 78, "a*": -1, "b*": 6, "C*": 6}, "sunlight_absorbed_by_an_opaque_piece_percent": 44, "daylight_through_a_10_nm_film_percent": 22, "width_of_hyperbolic_range_eV": 0.0, "absorption_of_a_small_sphere_in_water_um2_per_um3": {"400 to 700 nm": 15, "700 to 1350 nm": 5.7}, "mean_interband_ε2_from_800_to_2500_nm": 34}, "ground_state": {"method": "r²SCAN", "program": "dft", "energy_above_hull_meV_per_atom": 9, "magnetic_order": "none"}, "notes_on_the_results": {"notes": ["The free electrons' plasma energy is 3.71 eV (4.2 across c and 2.3 along c). The plasmon is given for light polarised across c, where the crystal conducts best. That polarisation's ε₁ first rises through zero at 1.42 eV, but with an ε₂ of 18 that is too damped to count as a plasmon. The lowest zero that is sharp, or has little loss, is the plasmon at 14.61 eV.", "Up to 8 eV, the mean ε₂ of the transitions between bands has local peaks of 24 at 1.9 eV and 16 at 3.8 eV. For light polarised across c, the ε₂ of the transitions between bands is already over 1 at 0.3 eV, the lowest energy that is looked at, so no onset is given. A clear window, in which it stays under 1 just above the plasmon, is looked for only where the plasmon lies under 5 eV.", "At 633 nm, depending on the polarisation, it reflects 56% across c and 54% along c, a contrast of 2 points.", "The absorption of a small sphere of it in water has no strong, clear peak between 0.5 and 5 eV, but rises to 46 μm² per μm³ by 5 eV. The sphere's plasmon needs ε₁ near −3.5 and a small ε₂.", "From 3.87 eV to 4.91 eV, ε₁ is negative for one polarisation and positive for another, and that is the widest of several such stretches. But to count as hyperbolic it has to be larger in size than ε₂ in both, and no such range is 0.05 eV wide. Within that stretch it comes nearest at 4.00 eV, where ε is −2.7 + 14i across c and 2.7 + 8.1i along c."]}, "run_times": {"this_property": ["r²SCAN single point with independent-particle optics (8 atoms, 784 k-points, 100 bands, k·p interpolation between the k-points): 78 s on 4 vCPUs (AMD EPYC)."]}}